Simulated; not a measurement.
{"formula": "CuIn5S8", "space_group": "C2", "property": "Bader charges", "method": {"name": "r²SCAN, with Bader's analysis of the density", "program": "our DFT code", "known_error": "In our tests on over 100 crystals, our DFT code's and VASP's mean charges of an element differed by 0.01 e in the median, and by about 0.3 e at most, in perchlorates, where our DFT code's match a calculation with all the electrons."}, "notes": ["A Bader charge is not an oxidation state: in a salt it's usually smaller, and in an alloy it also counts how the atoms share the space.", "Our own script averages the atoms' charges, and gives any maximum of the density on a bond between two like atoms of a non-metal or metalloid to those atoms.", "The remaining notes are on the crystal's structure and ground state.", "r²SCAN puts Cu's and Ag's filled d levels too high, so such a compound's gap is typically 0.6 to 1.1 eV too narrow, and can close."], "values": {"mean_charges_e": {"Cu": 0.54, "In": 1.31, "S": -0.89}, "mean_basin_volumes_Å3": {"Cu": 14.4, "In": 19.0, "S": 29.9}}, "structure": {"cell": {"a": 7.888, "b": 11.214, "c": 7.883, "beta": 90.17}, "sites": [["Cu", "2a", 0, 0, 0], ["In", "2a", 0, 0.5105, 0], ["In", "2b", 0, 0.501, 0.5], ["In", "2b", 0, 0.9907, 0.5], ["In", "4c", 0.2386, 0.7513, 0.2351], ["S", "4c", 0.0124, 0.3679, 0.2484], ["S", "4c", 0.0146, 0.8768, 0.765], ["S", "4c", 0.2346, 0.1233, 0.0143], ["S", "4c", 0.2483, 0.1335, 0.4899]], "relaxed_in": "r²SCAN", "starting_structure": "a guess, made by putting other elements into another crystal's structure, and relaxing or resizing it with learned potentials"}, "ground_state": {"method": "r²SCAN", "program": "our DFT code", "energy_above_hull_meV_per_atom": 37, "magnetic_order": "none"}, "notes_on_the_results": {"notes": ["The remaining notes are on the crystal's structure and ground state.", "The crystal lies 37 meV per atom above another structure of this formula, one from the Materials Project in space group F-43m."]}, "run_times": {"this_property": ["Our DFT code, r²SCAN single point with Bader charges (14 atoms, 128 k-points): 16 s on 16 vCPUs (AMD EPYC)."]}}